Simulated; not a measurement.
{"formula": "Li2InAlTe4", "space_group": "I-4", "property": "refractive index and optical absorption", "method": {"name": "r²SCAN+rVV10 by independent particles, moved to HSE06's gap, without excitons, local fields, phonons or spin–orbit coupling", "program": "dft", "known_error": "In our tests on 54 crystals with direct gaps over 1.2 eV, it missed the refractive index measured below the gap by 3% on average, while Abbe numbers were about a quarter too high, and absorption near the edge was often only half the measured."}, "notes": ["If p, d or f levels of Te form a band edge, spin–orbit coupling mixes them, which can shrink the spread between polarisations.", "The onsets share the error of HSE06's gap. In our tests on 150 semiconductors to which it gave 1 to 4 eV, HSE06 missed the measured gap by 0.3 eV on average, and was up to about 1 eV too narrow in ionic ones.", "The remaining notes are on the crystal's structure and ground state.", "The gap in r²SCAN+rVV10 is typically 20 to 30% too narrow, by our tests.", "With spin–orbit coupling a gap in r²SCAN+rVV10 is usually too narrow, so it needn't be nearer the real one than the gap without."], "caution": "Some of these results are doubtful; see the notes after them.", "values": {"refractive_index_at_long_wavelengths": 2.49, "electronic_permittivity": 6.2, "refractive_index_at_589_nm": 2.73, "refractive_index_at_589_nm_by_polarisation": {"across c": 2.72, "along c": 2.75}, "birefringence_at_long_wavelengths": 0.014, "birefringence_at_589_nm": 0.034, "abbe_number": null, "onset_of_direct_absorption_at_1_per_μm_eV": 2.81, "onset_above_band_gap_eV": 0.24, "onset_of_direct_absorption_at_10_per_μm_eV": 3.04, "direct_absorption_at_589_nm_per_μm": 0, "efficiency_of_an_ideal_solar_cell_0.5_μm_thick_by_direct_absorption_percent": 6.6}, "structure": {"cell": {"a": 6.399, "c": 12.169}, "sites": [["Li", "2a", 0, 0, 0], ["Li", "2c", 0, 0.5, 0.25], ["In", "2b", 0, 0, 0.5], ["Al", "2d", 0, 0.5, 0.75], ["Te", "8g", 0.2365, 0.2547, 0.8694]], "relaxed_in": "r²SCAN+rVV10", "starting_structure": "a calculated one, made by putting other elements into a structure from the Materials Project or the Crystallography Open Database and relaxing it with the learned potential PET-OMat"}, "ground_state": {"method": "r²SCAN+rVV10", "program": "dft", "energy_above_hull_meV_per_atom": 0, "magnetic_order": "none"}, "notes_on_the_results": {"notes": ["Every transition is moved up by 0.39 eV, which makes the least direct gap 2.73 eV, as in HSE06. The band gap in HSE06 is 2.58 eV, and without phonons nothing is absorbed between the two.", "The transition across r²SCAN+rVV10's least direct gap, at Γ, is allowed: its Kane energy 2|p|²/m is 2.50 eV, as a mean over polarisations (0.00 across c and 7.5 along c). Another strong transition lies only 0.10 eV higher, and isn't counted.", "Some polarisation reaches 1 per μm at 2.75 eV, and at 2.84 eV all of them do, a spread of 0.09 eV. By axis, it is first reached at 2.84 eV across c and 2.75 eV along c.", "Up to 10 eV, the mean ε₂, smoothed by 0.1 eV, has peaks of 5.7 at 3.3 eV and 11 at 5.6 eV.", "The mean index rises by 0.2493 from 656 to 486 nm, for an Abbe number of 6.9, which doesn't count, since the crystal absorbs at or near those wavelengths.", "Sunlight (AM1.5G) offers 5.3 mA/cm² above the band gap of 2.58 eV, of which a film 500 nm thick on a mirror, with no reflection at its front, absorbs 3.2 by direct transitions. With only the radiative loss of a perfect absorber with that gap, a film's efficiency would be 6.6%.", "Spin–orbit coupling, which is left out, narrows the least direct gap by 0.27 eV, and may move the onsets by as much."]}, "run_times": {"this_property": ["HSE06 single point with band energies (8 atoms, 4×4×4 k-mesh, bands at 2 k-points): 93 s on 16 vCPUs (Intel Xeon).", "r²SCAN+rVV10 single point with independent-particle optics (8 atoms, 75 k-points, 87 bands, k·p interpolation between the k-points): 75 s on 4 vCPUs (Intel Xeon).", "r²SCAN+rVV10 single point with independent-particle optics (8 atoms, 75 k-points, 1 k-point for the optics, 16 empty bands): 58 s on 4 vCPUs (Intel Xeon).", "Together these used 34 vCPU-minutes."]}}